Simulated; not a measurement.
{"formula": "C9H12O8Zn", "space_group": "P-1", "property": "orbital make-up of the electronic states", "method": {"name": "r²SCAN+rVV10, with Löwdin's projections of the states", "program": "our DFT code", "known_error": "In our tests on 61 crystals, our DFT code and VASP agreed within 0.05 eV on a centre and 1 point on a share nine times in ten, but another choice of orbitals often changes a share by 10 to 60% of itself, and typically moves a centre by 0.1 eV, or by 0.3 for an early metal's d and 0.7 for a metal's p."}, "notes": ["Our DFT code projects the states on free atoms' orbitals, made orthogonal by Löwdin's method, and our own script averages over energy, so counts and shares are approximate.", "A shell's centre is the mean energy of the middle 80% of its filled states, over all its element's atoms, and its marks are the means around their 10% and 90% points. Its count includes its share of the bonds, so a formally empty shell has one too.", "What a shell has below the lowest energy that is counted, as in the 2s bands of N, O and F, is left out, so its count can be short.", "In our tests against measurement (in arXiv:1505.05245 and arXiv:2007.11150), r²SCAN put the d states of Zn and Cd 1.6 to 3.2 eV too high.", "Energies are from the valence-band top, and states are counted down to −12 eV, or −17 for Zn 3d. A shell may have gaps between its marks, so its centre is a mean and needn't be a level. Weight in a distant band can pull a mark far out, and the centre too.", "The shares of the highest filled and the lowest empty state are means over any states that are degenerate with them. Those within 0.3 eV can differ, since a flatter band nearby can outweigh that state.", "The rest of the states lies in shells that aren't named, such as most elements' outer s, or in no orbital, as between the atoms. Most metals' empty p shells aren't projected on, so their neighbours' counts and shares take in part of that weight.", "The remaining notes are on the crystal's structure and ground state.", "The gap in r²SCAN+rVV10 is typically 20 to 30% too narrow, by our tests."], "structure": {"cell": {"a": 7.483, "b": 8.412, "c": 9.613, "alpha": 112.22, "beta": 91.31, "gamma": 102.51}, "sites": [["Zn", "2i", 0.0944, 0.3952, 0.1149], ["H", "2i", 0.1284, 0.3673, 0.5445], ["H", "2i", 0.1784, 0.9045, 0.0086], ["H", "2i", 0.1715, 0.6925, 0.6141], ["H", "2i", 0.2321, 0.0051, 0.7324], ["H", "2i", 0.2625, 0.7446, 0.917], ["H", "2i", 0.3121, 0.9121, 0.2681], ["H", "2i", 0.3578, 0.5959, 0.5421], ["H", "2i", 0.3737, 0.6605, 0.2797], ["H", "2i", 0.404, 0.8128, 0.6884], ["H", "2i", 0.4507, 0.5116, 0.1579], ["H", "2i", 0.4327, 0.237, 0.0735], ["H", "2i", 0.454, 0.6739, 0.0272], ["C", "2i", 0.12, 0.306, 0.7981], ["C", "2i", 0.1752, 0.2504, 0.5321], ["C", "2i", 0.1802, 0.1984, 0.6525], ["C", "2i", 0.2214, 0.2056, 0.2651], ["C", "2i", 0.2259, 0.1485, 0.3942], ["C", "2i", 0.2334, 0.0439, 0.637], ["C", "2i", 0.2762, -0.0069, 0.3764], ["C", "2i", 0.278, 0.9399, 0.4973], ["C", "2i", 0.3132, 0.7185, 0.587], ["O", "2i", 0.0222, 0.4081, 0.7931], ["O", "2i", 0.1506, 0.7895, 0.9222], ["O", "2i", 0.1754, 0.35, 0.2911], ["O", "2i", 0.1704, 0.2846, 0.9149], ["O", "2i", 0.2648, 0.1129, 0.1397], ["O", "2i", 0.3244, 0.7839, 0.4692], ["O", "2i", 0.3692, 0.5929, 0.1711], ["O", "2i", 0.4568, 0.6736, 0.9253]], "relaxed_in": "r²SCAN+rVV10", "starting_structure": "a measured one from the Crystallography Open Database"}, "values": {"filled_shells": {"Zn 3d": {"electrons_per_atom": 10.0, "centre_eV": -4.59, "lower_mark_eV": -6.2, "upper_mark_eV": -2.7}, "H 1s": {"electrons_per_atom": 0.5, "centre_eV": -6.35, "lower_mark_eV": -9.2, "upper_mark_eV": -3.3}, "C 2p": {"electrons_per_atom": 2.6, "centre_eV": -5.18, "lower_mark_eV": -9.5, "upper_mark_eV": -1.2}, "O 2p": {"electrons_per_atom": 4.8, "centre_eV": -4.22, "lower_mark_eV": -8.3, "upper_mark_eV": -1.3}}, "shares_within_0.3_eV_of_the_valence_band_top_percent": {"C 2p": 72, "O 2p": 25, "H 1s": 3, "the rest": 1}, "shares_within_0.3_eV_of_the_conduction_band_bottom_percent": {"C 2p": 78, "O 2p": 16, "H 1s": 1, "the rest": 4}, "shares_of_the_highest_filled_state_percent": {"C 2p": 77, "O 2p": 20, "H 1s": 2, "the rest": 1}, "shares_of_the_lowest_empty_state_percent": {"C 2p": 77, "O 2p": 16, "H 1s": 1, "the rest": 5}}, "ground_state": {"method": "r²SCAN+rVV10", "program": "our DFT code", "energy_above_hull_meV_per_atom": 140, "magnetic_order": "none"}, "run_times": {"this_property": ["Our DFT code, r²SCAN+rVV10 single point with density of states (60 atoms, 48 k-points, 448-point k-mesh for the density of states): 2.9 min on 16 vCPUs (AMD EPYC)."]}}